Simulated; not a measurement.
{"formula": "CuGaTe2", "space_group": "I-42d", "property": "core-level binding energy in X-ray photoemission", "of": {"line": "Cu 2p3/2"}, "method": {"name": "HSE06 without the valence electrons' spin–orbit coupling, with a core electron taken out of one atom in a supercell of 64 atoms, and the valence electrons relaxed (ΔSCF)", "program": "dft", "known_error": "In our tests without moments, this calculation in HSE06 put 15 measured lines of elements past Ti too low by 0.4 to 2.8 eV, so only differences between one element's crystals should be set against measurements."}, "notes": ["The hole leaves the supercell charged. The DFT code adds 0.15 eV for its periodic images, with the electrons' permittivity of 11.5 that it gives in r²SCAN.", "Counted from the valence band's top, an energy tells as much of that top as of the atom's charge, and a spectrum that is counted from the Fermi level would lie higher.", "If the valence band's top is mainly of the p states of Te, spin–orbit coupling would raise it, and the energy with it, by tenths of an eV.", "The energies are the calculation's own, with no measured line to set their scale. In the supercell, the DFT code's search for a lower state of the electrons was off. Satellites, vibrations and surfaces are left out.", "The remaining notes are on the crystal's structure and ground state.", "r²SCAN+rVV10 puts Cu's and Ag's filled d levels too high, so such a compound's gap is typically 0.6 to 1.1 eV too narrow, and can close.", "With spin–orbit coupling a gap in r²SCAN+rVV10 is usually too narrow, so it needn't be nearer the real one than the gap without."], "caution": "The crystal's structure or ground state is in some doubt; see the notes after the results.", "structure": {"cell": {"a": 5.998, "c": 11.964}, "sites": [["Cu", "4a", 0, 0, 0], ["Ga", "4b", 0, 0, 0.5], ["Te", "8d", 0.2383, 0.25, 0.125]], "relaxed_in": "r²SCAN+rVV10", "starting_structure": "a calculated one from the Materials Project"}, "values": {"binding_energy_from_the_valence_band_top_eV": 930.19, "counted_from": "the valence band's top"}, "ground_state": {"method": "r²SCAN+rVV10", "program": "dft", "energy_above_hull_meV_per_atom": 0, "magnetic_order": "none"}, "notes_on_the_results": {"notes": ["The same calculation in plain r²SCAN gives 935.92 eV. Part of that difference is the core's own, and alike in all of the element's crystals.", "The remaining notes are on the crystal's structure and ground state.", "Learned potentials relaxed some other structures of this formula and put them higher, and DFT didn't calculate them, so one may still be lower."]}, "run_times": {"this_property": ["HSE06 single point (8 atoms, 72 k-points): 35 s on 16 vCPUs (AMD EPYC).", "r²SCAN DFPT permittivity and Born charges with their ground state (8 atoms, 147 k-points, 147-point k-mesh for the density and further k-points of its own for the field's response): 58 s on 16 vCPUs (Intel Xeon).", "pydefect, image-charge correction: 2 s on 4 vCPUs (AMD EPYC).", "HSE06 ΔSCF core-level binding energy from a ground state and a spin-polarised core-hole run (64 atoms, 9 k-points): 1.9 h on 32 vCPUs (Intel Xeon).", "r²SCAN+rVV10 single point (8 atoms, 72 k-points): 5 s on 4 vCPUs (AMD EPYC).", "r²SCAN single point (8 atoms, 72 k-points): 8 s on 4 vCPUs (AMD EPYC).", "r²SCAN ΔSCF core-level binding energy from a ground state and a spin-polarised core-hole run (64 atoms, 9 k-points): 2.9 min on 16 vCPUs (AMD EPYC).", "Together these used 62 vCPU-hours."]}}